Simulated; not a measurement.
{"formula": "Y8PdAg2", "space_group": "C2/m", "property": "electric field gradients and quadrupole couplings", "method": {"name": "r²SCAN", "program": "our DFT code", "known_error": "In our tests on 74 crystals, none a known magnet or with a U, 83 quadrupole couplings lay typically 10% from the measured ones, but small ones can be far off, and in four salts with nearly degenerate d orbitals Fe's Mössbauer splittings were mostly 1.6 to 3 times too large."}, "notes": ["The gradients are for atoms at rest. Vzz is the tensor's principal value of largest size. A coupling is the size of eQVzz/h, for the isotope's tabulated quadrupole moment Q (Stone, IAEA, INDC(NDS)-0833, 2021). A site's number counts its element's sites in the structure's order.", "The gradient at Pd is what is left of large parts that cancel. In our repeats of gradients over 0.3 × 10²¹ V/m² that passed our other checks, our DFT code's and VASP's sizes differed by over a quarter at 3 of 36 sites of Pd and 12 of 55 of Pt.", "The gradients are those of the magnetic state, whose order, uneven filling of the orbitals or slight distortion can give a site a gradient or an asymmetry that the structure's symmetry forbids. Where it makes a site's atoms differ, the largest is given. An NQR line leaves out the hyperfine field of that order, which would split it."], "caution": "Some of these results are doubtful; see the notes after them.", "structure": {"cell": {"a": 17.704, "b": 5.237, "c": 6.856, "beta": 107}, "sites": [["Y", "4i", 0.0898, 0, 0.44], ["Y", "4i", 0.1632, 0, 0.9736], ["Y", "4i", 0.2992, 0, 0.6815], ["Y", "4i", 0.4704, 0, 0.2136], ["Pd", "2a", 0, 0, 0], ["Ag", "4i", 0.3159, 0, 0.2769]], "relaxed_in": "r²SCAN", "starting_structure": "a calculated one from the Alexandria database"}, "values": {"sites": {"Y1": {"Vzz_1e21_V_per_m2": -3.74, "asymmetry": 0.02}, "Y2": {"Vzz_1e21_V_per_m2": -4.32, "asymmetry": 0.05}, "Y3": {"Vzz_1e21_V_per_m2": 1.74, "asymmetry": 0.77}, "Y4": {"Vzz_1e21_V_per_m2": 2.42, "asymmetry": 0.49}, "Pd": {"Vzz_1e21_V_per_m2": -4.14, "asymmetry": 0.54, "Vzz_axis": "along b", "isotope": "105Pd", "quadrupole_coupling_size_MHz": 66.1, "highest_NQR_line_MHz": 18.9}, "Ag": {"Vzz_1e21_V_per_m2": -9.73, "asymmetry": 0.6}}}, "ground_state": {"method": "r²SCAN", "program": "our DFT code", "energy_above_hull_meV_per_atom": 51, "magnetic_order": "ferromagnetic"}, "notes_on_the_results": {"notes": ["By Löwdin's projections, Pd's d orbitals hold 9.27 electrons, and dxy + dx²−y² − (dxz + dyz)/2 − dz² is −0.03, with z along the axis of Vzz. These counts move charge from anions to cations, so they compare only between sites with like neighbours, and to about 0.03 electron. A positive imbalance makes Vzz more positive, but uneven p orbitals, which aren't counted, often outweigh it.", "At Y1, Y2, Y3, Y4 and Ag, a coarser mesh of k-points may change the gradient by up to a quarter, or by 0.04 × 10²¹ V/m² where it is small.", "The remaining notes are on the crystal's structure and ground state.", "DFT often gives a metal weak moments that the real one lacks, so this one's may not be real."]}, "run_times": {"this_property": ["Our DFT code, r²SCAN single point with electric field gradients, 2 runs (11 atoms, spin-polarised): 70 s (320 k-points) and 2.0 min (648 k-points) on 16 vCPUs (AMD EPYC).", "Our DFT code, r²SCAN single point (11 atoms, 320 k-points, spin-polarised): 68 s on 16 vCPUs (AMD EPYC).", "Together these used 69 vCPU-minutes."]}}